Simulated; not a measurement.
{"formula": "CoSO4", "space_group": "I-4", "property": "electric field gradients and quadrupole couplings", "method": {"name": "r²SCAN+U (U = 2.3 eV on Co)", "program": "dft", "known_error": "In our tests on 74 crystals, none a known magnet or with a U, 83 quadrupole couplings lay typically 10% from the measured ones, but small ones can be far off, and in four salts with nearly degenerate d orbitals Fe's Mössbauer splittings were mostly 1.6 to 3 times too large."}, "notes": ["The gradients are for atoms at rest. Vzz is the tensor's principal value of largest size. A coupling is the size of eQVzz/h, for the isotope's tabulated quadrupole moment Q (Stone, IAEA, INDC(NDS)-0833, 2021).", "The gradients are those of the magnetic state, whose order, uneven filling of the orbitals or slight distortion can give a site a gradient or an asymmetry that the structure's symmetry forbids. Where it makes a site's atoms differ, the largest is given. An NQR line leaves out the hyperfine field of that order, which would split it.", "The remaining notes are on the crystal's structure and ground state.", "In our tests on oxides, the gap in r²SCAN with a U missed measured ones by 0.5 eV on average, and was about as often too wide as too narrow.", "r²SCAN+U can choose the wrong magnetic order, or give one to a crystal that really has none."], "caution": "The crystal's structure or ground state is in some doubt; see the notes after the results.", "values": {"sites": {"Co": {"Vzz_1e21_V_per_m2": 2.42, "asymmetry": 0.0, "Vzz_axis": "along c", "isotope": "59Co", "quadrupole_coupling_size_MHz": 24.6, "highest_NQR_line_MHz": 5.27}, "S": {"Vzz_1e21_V_per_m2": -0.37, "asymmetry": 0.0, "isotope": "33S", "quadrupole_coupling_size_MHz": 0.617, "highest_NQR_line_MHz": 0.308}, "O": {"Vzz_1e21_V_per_m2": 14.0, "asymmetry": 0.2, "isotope": "17O", "quadrupole_coupling_size_MHz": 8.66, "highest_NQR_line_MHz": 2.58}}}, "structure": {"cell": {"a": 5.012, "c": 7.322}, "sites": [["Co", "2a", 0, 0, 0], ["S", "2c", 0, 0.5, 0.25], ["O", "8g", 0.1457, 0.3041, 0.1363]], "relaxed_in": "r²SCAN+U (U = 2.3 eV on Co)", "starting_structure": "a calculated one from the Alexandria database"}, "ground_state": {"method": "r²SCAN+U", "program": "dft", "energy_above_hull_meV_per_atom": 49, "magnetic_order": "antiferromagnetic"}, "notes_on_the_results": {"notes": ["By Löwdin's projections, Co's d orbitals hold 7.21 electrons, and dxy + dx²−y² − (dxz + dyz)/2 − dz² is +0.01, with z along the axis of Vzz. These counts move charge from anions to cations, so they compare only between sites with like neighbours, and to about 0.03 electron. A positive imbalance makes Vzz more positive, but uneven p orbitals, which aren't counted, often outweigh it.", "The remaining notes are on the crystal's structure and ground state.", "The crystal's relaxation moved far from the starting structure.", "The crystal lies 49 meV per atom above another structure of this formula, one from the Materials Project in space group Cmcm.", "The electrons with a U may settle in several states, and this is the lowest that a search found in this cell."]}, "run_times": {"this_property": ["r²SCAN+U single point with electric field gradients (12 atoms, 216 k-points, spin-polarised): 63 s on 4 vCPUs (Intel Xeon).", "r²SCAN+U single point (12 atoms, 216 k-points, spin-polarised): 65 s on 4 vCPUs (Intel Xeon).", "Together these used 8.5 vCPU-minutes."]}}